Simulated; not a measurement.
{"material": "amorphous SiO₂/largely crystalline HfO₂ with an oxide layer of 50% Be and 50% Nb, at 10.9×10¹⁴ cations/cm²", "family": "thinner and thicker dipole layers between amorphous silica and largely crystalline hafnia", "design": {"dopant": "Nb", "codopant": "Be", "share": 50, "cations": 12}, "added_cations_1e14_per_cm2": {"Be": 5.44, "Nb": 5.44}, "method": "Learned potentials made this structure. NEP89 quenched the two films, and PET-MAD relaxed them, and then, with every mass set to 25 u, melted the middle of the stack at 5000 K, held it at 3200 K for 4.5 ps, cooled it to 1400 K in 9 ps and then to 100 K, and relaxed it. r²SCAN at 500 eV (PAW, Γ point, dipole correction) then relaxed it for up to 12 steps, towards 0.12 eV/Å. Atoms tagged 0 stayed where the potentials put them, and those tagged 2 moved as one body. The undoped stacks' and crystalline oxides' values were calculated beforehand in the DFT code, with the same PAW files. A threshold shift is the vacuum step of a blank, which is the same stack with a layer of HfO₂, less this stack's. The blank's layer has as many cations as this one. What HSE06 adds to the blank is taken from a blank with eight. No cell was tested for whether bonds still join the silica to the hafnia.", "check_against_measurements": "At this dose the method failed its check. With La, Al and Y, mean shifts from the blank were 0.37 V off, where predicting no shift gives 0.29, though the three came out in the measured order. From the stack with no layer, which wasn't the check's zero, they were 0.20 V off. The measured values were interpolated or scaled from other doses, and the other elements and quantities are unchecked at this one. No measured shift was compared for Be. No measured shift was compared for Nb.", "limits": "There is no silicon channel, gate metal or fixed charge, and the layer was put at the interface by hand. The potentials have no explicit long-range electrostatics. PET-MAD's energies favour large dipoles more than r²SCAN's do, so it probably exaggerates differences between layers. The slab's free faces can set its gap. The melt's height is fixed by an assumed volume for each oxide, which the added thickness mostly repeats.", "note": "This is one small glass. Its step scatters from glass to glass by 0.6 to 1.2 V, depending on the layer, so only the mean of many is a prediction. A state's shares are as the DFT code divides it among the atoms, and another division would give other shares.", "zero_of_the_shifts": "The blank only adds HfO₂ to HfO₂, which should shift nothing, yet its vacuum step lies 0.41 ± 0.05 V from that of the stack with no layer, for an unknown cause. So the zero of these shifts is unsure by about that much, and those from the blank were mostly more negative than the measured ones. This layer's mean shift is negative from the blank and positive from the stack with no layer, so the calculation doesn't show which way it moves a threshold.", "threshold_shift_of_all_cells_V": {"mean": -0.128, "standard_error": 0.07, "cells": 126, "mean_from_the_stack_with_no_layer": 0.292}, "r2SCAN": {"vacuum_step_hafnia_less_silica_eV": -1.076, "slab_gap_eV": 2.951, "highest_filled_state_shares": {"O": 0.94, "Si": 0.0, "Hf": 0.05, "Nb": 0.0, "Be": 0.01}, "lowest_empty_state_shares": {"O": 0.32, "Si": 0.01, "Hf": 0.01, "Nb": 0.66, "Be": 0.01}, "threshold_shift_V": 0.332, "largest_force_left_eV_per_angstrom": 0.065, "dopants": {"Be": {"effective_coordination_number": 3.42, "oxygen_bond_angstrom": 1.595, "share_of_its_oxygens_on_Si": 0.11, "share_of_its_oxygens_on_Hf": 0.74}, "Nb": {"effective_coordination_number": 4.64, "oxygen_bond_angstrom": 1.917, "share_of_its_oxygens_on_Si": 0.21, "share_of_its_oxygens_on_Hf": 0.42}}, "Si_O_Si_bridges": 44, "oxygens_on_one_Si": 8, "O_O_bonds": 0}, "structure_from_the_learned_potentials": {"cell_angstrom": [10.5, 10.5, 30.0], "elements": "O O O Si O Si O Si O O O Si Si O Si O Si O O Si O O O Si Si O O O Si Si O Si O Si O Si O Si O Si O O Si O Si O O O O Si O O O O O O O O O O Si O Si O Si O O O O O Si O Hf Hf O Hf O O O O O O Hf O Hf Hf O Hf O Hf O O O O O Hf Hf Hf O O Hf O Hf O O O O Hf Hf O O O Hf O O O Hf O O Hf O O O Hf O O O O O O Hf O Hf O O O Hf O O Hf O O Hf O O Nb O O O O O Nb Be O O Nb Nb O O Be Be O Be O O O Be O O O Nb O Nb Be O O O", "tags": "111010011010001111101001000000111001010101100100101101010011110010001110222112122122121111221112111212121121212122121122212221212111212212121221111111111111111111111111111111111", "positions_angstrom": [[2.559, 5.862, 10.096], [3.608, 1.646, 11.819], [4.712, 0.21, 9.958], [3.048, 6.274, 8.605], [5.512, 5.554, 9.608], [3.704, 4.766, 6.139], [3.866, 1.414, 7.65], [3.56, 0.191, 11.076], [9.232, 0.231, 12.066], [5.513, 8.206, 5.525], [8.869, 6.916, 13.904], [8.765, 9.824, 6.457], [5.03, 0.634, 8.467], [2.208, 0.648, 5.701], [7.61, 8.668, 17.205], [3.923, 9.592, 12.186], [5.594, 7.083, 9.106], [8.468, 8.169, 11.468], [8.474, 1.572, 9.985], [8.962, 6.721, 6.649], [3.882, 6.951, 12.109], [8.94, 5.704, 7.928], [10.147, 10.12, 5.613], [2.764, 5.859, 11.693], [7.987, 1.631, 8.444], [7.657, 6.452, 5.678], [0.04, 3.918, 9.086], [5.44, 9.821, 7.575], [5.764, 9.775, 5.968], [8.961, 4.293, 8.725], [9.283, 2.177, 16.134], [7.018, 7.49, 11.588], [0.7, 1.425, 9.05], [3.611, 1.467, 6.049], [2.461, 5.691, 5.536], [4.51, 8.248, 12.826], [8.666, 0.412, 7.647], [9.042, 1.759, 11.493], [1.766, 6.825, 7.783], [0.956, 10.344, 9.249], [6.324, 6.992, 7.722], [7.87, 4.331, 9.959], [3.699, 3.164, 11.232], [6.371, 1.542, 8.517], [6.106, 6.777, 6.117], [6.882, 5.846, 11.747], [8.414, 3.063, 7.795], [5.112, 5.533, 5.713], [8.085, 2.556, 12.47], [1.471, 6.856, 6.174], [6.304, 7.981, 10.21], [10.309, 9.478, 10.024], [4.819, 0.511, 5.373], [3.255, 4.392, 12.211], [8.879, 8.308, 7.054], [5.323, 3.5, 10.952], [3.632, 4.993, 7.76], [3.628, 3.132, 5.727], [2.218, 10.263, 10.287], [0.031, 2.488, 11.333], [9.66, 9.279, 11.507], [6.134, 8.146, 12.79], [1.202, 9.896, 6.119], [1.726, 8.403, 5.64], [6.423, 4.704, 10.618], [1.096, 9.805, 7.724], [4.09, 7.516, 8.803], [7.354, 10.024, 5.641], [7.892, 10.138, 17.781], [2.446, 3.114, 10.132], [0.845, 2.774, 9.938], [10.402, 6.494, 5.907], [4.146, 9.385, 24.193], [9.403, 9.38, 24.205], [5.292, 0.632, 24.627], [3.712, 9.293, 20.612], [2.935, 10.399, 19.03], [0.366, 2.38, 22.809], [6.525, 8.224, 15.998], [5.618, 5.884, 22.808], [5.289, 4.134, 24.622], [8.675, 5.401, 16.656], [4.142, 5.881, 24.193], [8.148, 2.38, 22.622], [3.879, 0.99, 17.637], [1.484, 0.632, 23.091], [9.518, 4.313, 20.781], [0.478, 9.716, 19.796], [6.229, 3.651, 17.12], [8.747, 6.301, 20.555], [0.369, 9.381, 22.81], [8.144, 5.883, 22.622], [1.492, 0.683, 20.963], [0.496, 4.374, 17.322], [4.976, 1.843, 19.105], [1.478, 7.63, 23.087], [3.086, 2.117, 20.487], [2.244, 3.582, 16.657], [7.116, 7.574, 21.048], [2.852, 0.636, 24.566], [9.063, 1.293, 17.953], [0.046, 7.626, 24.62], [3.567, 5.671, 20.564], [5.288, 7.632, 24.624], [1.717, 8.134, 20.58], [4.385, 3.84, 20.503], [8.107, 0.632, 24.584], [6.073, 3.828, 19.26], [4.143, 2.381, 24.195], [0.973, 2.787, 15.278], [2.891, 5.878, 22.604], [7.045, 7.932, 18.522], [1.48, 4.13, 23.088], [2.897, 9.392, 22.605], [0.373, 5.327, 14.716], [5.624, 9.384, 22.814], [8.596, 2.451, 20.64], [3.979, 7.582, 17.35], [2.849, 4.133, 24.561], [9.4, 2.377, 24.205], [0.364, 5.879, 22.805], [7.461, 5.52, 19.251], [8.103, 7.632, 24.578], [6.734, 4.132, 23.104], [0.045, 4.128, 24.623], [2.47, 2.634, 18.406], [2.896, 2.379, 22.604], [10.171, 2.521, 19.16], [2.849, 7.634, 24.556], [9.21, 0.393, 20.037], [7.591, 9.402, 20.245], [3.606, 5.043, 16.497], [9.398, 5.878, 24.204], [6.954, 0.802, 21.0], [8.102, 4.131, 24.578], [8.152, 9.389, 22.623], [0.555, 4.311, 19.408], [0.05, 0.629, 24.625], [3.884, 2.455, 16.095], [6.738, 0.633, 23.108], [5.558, 9.695, 19.759], [5.623, 2.382, 22.814], [6.733, 7.633, 23.105], [1.021, 8.313, 18.149], [1.375, 6.222, 12.426], [4.561, 8.752, 16.143], [0.016, 6.224, 19.523], [4.093, 8.26, 14.391], [6.026, 3.219, 14.21], [8.38, 4.312, 14.44], [1.094, 7.894, 15.196], [0.303, 7.073, 13.734], [7.471, 3.304, 13.607], [8.85, 7.975, 16.434], [1.88, 4.046, 20.908], [1.03, 9.342, 16.503], [9.808, 4.123, 15.648], [7.63, 2.432, 18.864], [2.445, 5.93, 18.896], [5.542, 0.72, 20.252], [1.288, 7.145, 19.22], [5.27, 10.355, 16.79], [0.061, 1.539, 15.413], [0.264, 0.116, 17.896], [4.338, 7.433, 20.816], [9.409, 8.37, 20.178], [3.75, 6.07, 17.82], [0.222, 0.046, 15.33], [6.099, 5.753, 15.269], [6.966, 3.746, 21.02], [7.832, 6.488, 15.424], [2.809, 9.949, 16.354], [5.263, 3.992, 15.682], [6.378, 6.607, 19.013], [4.275, 0.719, 21.244], [0.17, 8.605, 12.601], [5.035, 5.72, 18.83]]}, "structure_after_r2SCAN": {"cell_angstrom": [10.5, 10.5, 30.0], "elements": "O O O Si O Si O Si O O O Si Si O Si O Si O O Si O O O Si Si O O O Si Si O Si O Si O Si O Si O Si O O Si O Si O O O O Si O O O O O O O O O O Si O Si O Si O O O O O Si O Hf Hf O Hf O O O O O O Hf O Hf Hf O Hf O Hf O O O O O Hf Hf Hf O O Hf O Hf O O O O Hf Hf O O O Hf O O O Hf O O Hf O O O Hf O O O O O O Hf O Hf O O O Hf O O Hf O O Hf O O Nb O O O O O Nb Be O O Nb Nb O O Be Be O Be O O O Be O O O Nb O Nb Be O O O", "tags": "111010011010001111101001000000111001010101100100101101010011110010001110222112122122121111221112111212121121212122121122212221212111212212121221111111111111111111111111111111111", "positions_angstrom": [[2.58, 5.87, 10.102], [3.623, 1.658, 11.814], [4.728, 0.211, 9.961], [3.048, 6.274, 8.605], [5.517, 5.565, 9.621], [3.704, 4.766, 6.139], [3.866, 1.414, 7.65], [3.584, 0.195, 11.086], [9.246, 0.236, 12.066], [5.513, 8.206, 5.525], [8.964, 6.932, 13.919], [8.765, 9.824, 6.457], [5.03, 0.634, 8.467], [2.208, 0.648, 5.701], [7.726, 8.662, 17.239], [3.943, 9.601, 12.206], [5.597, 7.087, 9.106], [8.516, 8.17, 11.458], [8.49, 1.584, 9.981], [8.962, 6.721, 6.649], [3.971, 6.959, 12.084], [8.94, 5.704, 7.928], [10.147, 10.12, 5.613], [2.824, 5.886, 11.694], [7.987, 1.631, 8.444], [7.657, 6.452, 5.678], [0.04, 3.918, 9.086], [5.44, 9.821, 7.575], [5.764, 9.775, 5.968], [8.961, 4.293, 8.725], [9.434, 2.192, 16.182], [7.06, 7.507, 11.567], [0.74, 1.434, 9.031], [3.611, 1.467, 6.049], [2.461, 5.691, 5.536], [4.568, 8.26, 12.827], [8.666, 0.412, 7.647], [9.069, 1.761, 11.488], [1.766, 6.825, 7.783], [0.984, 10.352, 9.25], [6.324, 6.992, 7.722], [7.877, 4.338, 9.957], [3.716, 3.177, 11.231], [6.371, 1.542, 8.517], [6.106, 6.777, 6.117], [6.915, 5.867, 11.738], [8.414, 3.063, 7.795], [5.112, 5.533, 5.713], [8.141, 2.584, 12.469], [1.471, 6.856, 6.174], [6.343, 7.986, 10.186], [10.344, 9.494, 10.036], [4.819, 0.511, 5.373], [3.282, 4.408, 12.21], [8.879, 8.308, 7.054], [5.339, 3.512, 10.956], [3.632, 4.993, 7.76], [3.628, 3.132, 5.727], [2.246, 10.27, 10.287], [0.064, 2.471, 11.32], [9.701, 9.286, 11.521], [6.19, 8.19, 12.759], [1.202, 9.896, 6.119], [1.726, 8.403, 5.64], [6.438, 4.718, 10.625], [1.096, 9.805, 7.724], [4.09, 7.516, 8.803], [7.354, 10.024, 5.641], [8.035, 10.122, 17.835], [2.461, 3.132, 10.131], [0.865, 2.78, 9.927], [10.402, 6.494, 5.907], [4.312, 9.373, 24.244], [9.569, 9.368, 24.256], [5.459, 0.62, 24.678], [3.866, 9.289, 20.665], [3.079, 10.388, 19.072], [0.533, 2.368, 22.86], [6.663, 8.239, 16.006], [5.784, 5.872, 22.859], [5.455, 4.122, 24.673], [8.812, 5.391, 16.695], [4.308, 5.869, 24.244], [8.315, 2.368, 22.673], [4.046, 0.968, 17.694], [1.65, 0.62, 23.142], [9.683, 4.306, 20.824], [0.629, 9.714, 19.839], [6.381, 3.632, 17.176], [8.901, 6.288, 20.594], [0.536, 9.369, 22.861], [8.31, 5.871, 22.673], [1.65, 0.668, 21.011], [0.653, 4.399, 17.351], [5.127, 1.826, 19.155], [1.645, 7.618, 23.138], [3.245, 2.119, 20.541], [2.392, 3.572, 16.709], [7.285, 7.572, 21.093], [3.019, 0.624, 24.617], [9.197, 1.292, 17.995], [0.212, 7.614, 24.671], [3.716, 5.67, 20.609], [5.455, 7.62, 24.675], [1.868, 8.124, 20.615], [4.547, 3.837, 20.561], [8.273, 0.62, 24.635], [6.231, 3.81, 19.326], [4.31, 2.369, 24.246], [1.125, 2.798, 15.32], [3.058, 5.866, 22.655], [7.144, 7.909, 18.535], [1.646, 4.118, 23.139], [3.064, 9.38, 22.656], [0.507, 5.341, 14.722], [5.79, 9.373, 22.865], [8.759, 2.448, 20.692], [4.136, 7.563, 17.37], [3.015, 4.121, 24.612], [9.567, 2.365, 24.256], [0.53, 5.867, 22.856], [7.607, 5.514, 19.299], [8.27, 7.62, 24.63], [6.9, 4.12, 23.155], [0.212, 4.117, 24.674], [2.608, 2.644, 18.466], [3.062, 2.367, 22.655], [10.31, 2.524, 19.174], [3.016, 7.622, 24.607], [9.364, 0.399, 20.079], [7.739, 9.398, 20.29], [3.753, 5.027, 16.542], [9.564, 5.866, 24.255], [7.104, 0.79, 21.051], [8.269, 4.119, 24.629], [8.319, 9.377, 22.674], [0.713, 4.302, 19.451], [0.216, 0.617, 24.676], [4.033, 2.438, 16.163], [6.904, 0.621, 23.159], [5.704, 9.689, 19.807], [5.789, 2.37, 22.866], [6.9, 7.621, 23.156], [1.188, 8.306, 18.183], [1.46, 6.284, 12.447], [4.69, 8.74, 16.16], [0.172, 6.216, 19.566], [4.205, 8.238, 14.405], [6.164, 3.237, 14.257], [8.534, 4.31, 14.472], [1.192, 7.919, 15.221], [0.387, 7.105, 13.766], [7.603, 3.317, 13.654], [8.98, 7.963, 16.489], [2.038, 4.036, 20.956], [1.176, 9.347, 16.553], [9.969, 4.14, 15.684], [7.772, 2.417, 18.924], [2.598, 5.921, 18.932], [5.691, 0.706, 20.305], [1.439, 7.138, 19.26], [5.417, 10.323, 16.848], [0.201, 1.558, 15.46], [0.394, 0.101, 17.941], [4.494, 7.425, 20.873], [9.554, 8.372, 20.191], [3.9, 6.056, 17.862], [0.395, 0.073, 15.387], [6.246, 5.742, 15.37], [7.134, 3.742, 21.073], [7.965, 6.487, 15.472], [2.962, 9.937, 16.384], [5.405, 3.97, 15.748], [6.516, 6.58, 19.027], [4.43, 0.71, 21.293], [0.21, 8.631, 12.622], [5.177, 5.702, 18.863]]}, "run_times": ["melt and quench of 2 cells with the learned potential PET-MAD, 64 runs (177 atoms): 2,100 to 5,420 s each on 4 vCPUs (AMD EPYC, Intel Xeon).", "r²SCAN relaxation, 127 runs (177 atoms): 115 to 738 s each on 16 vCPUs (AMD EPYC, Intel Xeon).", "HSE06 single point, 4 runs (177 atoms): 435 to 541 s each on 16 vCPUs (AMD EPYC)."]}